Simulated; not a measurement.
{"formula": "Ru2Si", "space_group": "Pnma", "property": "dilute substitutional solute", "of": {"solute": "W"}, "method": {"name": "r²SCAN supercell, relaxed in a fixed cell and corrected for its strain", "program": "dft", "known_error": "In pure non-magnetic metals, plain r²SCAN missed 22 measured heats of solution by 0.13 eV on average and up to 0.5, 32 changes of volume by 0.6 Å³ and up to 3.8, with transition metals' the worst, and 18 bindings with a vacancy by 0.07 eV and up to 0.2, and all three heats at saturation were 0.3 to 0.7 eV too high; no compound was checked."}, "notes": ["One atom of W took the place of one of Si or Ru in a supercell of 72 atoms that repeats every 9.9 Å, and the atoms were relaxed in the fixed cell. Each of three unlike sites was calculated.", "An element's sites are numbered in the order in which the structure lists them."], "structure": {"cell": {"a": 5.262, "b": 4.004, "c": 7.395}, "sites": [["Ru", "4c", 0.0142, 0.25, 0.2124], ["Ru", "4c", 0.1671, 0.25, 0.5651], ["Si", "4c", 0.2001, 0.25, 0.9022]], "relaxed_in": "r²SCAN", "starting_structure": "a calculated one from the Materials Project"}, "values": {"replaces": "Si", "heat_of_solution_from_its_element_eV": -0.12, "chemical_potential_of_the_replaced_atom_for_that_heat_from_its_element_eV": -1.32, "heat_of_solution_at_saturation_eV": 0.19, "change_of_volume_Å3_per_solute_atom": 5.0}, "ground_state": {"method": "r²SCAN", "program": "dft", "energy_above_hull_meV_per_atom": 39, "magnetic_order": "none"}, "notes_on_the_results": {"notes": ["Its heat of solution on Si is −0.12 eV, counted from bcc W (space group Im-3m), so dissolving it gives off heat. By these energies the host lies above a mixture of other phases, and so can't grow in equilibrium. The conditions that those would set stand in for its growth, with a chemical potential, counted from the element at 0 K, of −1.32 eV for Si. The heat would be 0.30 eV on Ru1 and 0.63 eV on Ru2. At saturation the heat on Si is 0.19 eV, with chemical potentials, counted from the elements at 0 K, of −0.32 eV for W and −1.32 eV for Si, in equilibrium with elemental Ru, solid RuSi from the Materials Project and solid WRu₇ from our own calculations. That heat depends on how stable solid WRu₇ really is, for which only a predicted structure was used. The higher the heat at saturation, the less dissolves. The host lies 39 meV per atom above its competing phases of other formulas, and is taken as level with them for the chemical potentials, which is a convention: setting them by the host and some of those phases could move a heat by many times that much.", "With the W on Si, relaxing moves the nearest atoms: 10 Ru by between 0.07 Å inwards and 0.09 Å outwards. The W ends 0.04 Å off the site, and as nearest neighbours has 10 Ru at 2.52 to 2.80 Å. By the cell's stress and the host's bulk modulus, each atom of W would swell the crystal by 5.0 Å³, or 39% of a mean atom's volume. For the fixed cell's strain, 0.02 eV has been taken off its energy there. The W has next to no moment.", "On Ru1 the W would change the volume by +3.0 Å³, and has 5 Si at 2.64 to 2.88 Å and 8 Ru at 2.65 to 2.80 Å. On Ru2 it would change the volume by +3.3 Å³, and has 5 Si at 2.55 to 2.87 Å and 8 Ru at 2.64 to 2.83 Å.", "No site between the atoms was calculated. Each cell was relaxed again after the W had been pushed 0.3 Å off its place, so that no symmetry could hold it. That gained no more than 0.02 eV. A lower form may still have been missed. Zero-point motion and the entropy of vibrations are left out."]}, "run_times": {"this_property": ["Choice of a supercell: 2 s on 16 vCPUs (AMD EPYC).", "r²SCAN single point (12 atoms, 1,080 k-points): 53 s on 16 vCPUs (AMD EPYC).", "r²SCAN single point, 8 runs: from 41 s (12 atoms, 1,080 k-points) to 6.4 min (72 atoms, 180 k-points) on 16 vCPUs (AMD EPYC), summing to 25 min.", "r²SCAN relaxation in a fixed cell, 9 runs (72 atoms, 18 k-points): from 58 s (4 steps) to 93 s (6 steps) on 16 vCPUs (AMD EPYC), summing to 11 min.", "Together these used 9.9 vCPU-hours.", "Its runs, timed or not, include those on the perfect crystal, but not any shared ones behind its elements' energies and its competing phases."]}}